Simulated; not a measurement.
{"formula": "YbPO4", "space_group": "I4_1/amd", "property": "a calculation that gave no result", "of": "the optical frequencies, with the atoms that move in each", "method": {"name": "lattice dynamics at Γ, starting from the crystal as relaxed in HSE06+D3", "program": "our DFT code", "in_general": "The harmonic frequencies at the zone centre of the primitive cell are calculated in the ground state's own method and magnetic order, for a metal or an insulator. They leave out the longitudinal shift, anharmonicity and the rest of the zone, so they can't show that a crystal is stable. Against 15 or more crystals' measurements, r²SCAN's and HSE06's highest frequency was typically 2 or 3% off, more if soft. Our DFT code gives the force constants, or VASP the forces on displaced atoms, from which our own scripts take them. The scripts impose the crystal's symmetry and the acoustic sum rule, and find the modes."}, "notes": ["Its times may leave out other runs that it had begun."], "structure": {"origin_choice": 2, "cell": {"a": 6.79, "c": 5.942}, "sites": [["Yb", "4a", 0, 0.75, 0.125], ["P", "4b", 0, 0.25, 0.375], ["O", "16h", 0, 0.0738, 0.2136]], "relaxed_in": "HSE06+D3", "starting_structure": "a measured one from the Crystallography Open Database"}, "notes_on_the_results": {"notes": ["The electrons, or their response, did not reach self-consistency."]}, "run_times": {"this_calculation": ["Our DFT code, HSE06+D3 DFPT Γ-point phonons with their ground state, stopped by an error, 2 runs (12 atoms, 3×3×3 k-mesh, spin-polarised): 6.8 to 13 min each on 16 vCPUs (AMD EPYC)."]}}